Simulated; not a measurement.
{"formula": "Bi5Nb2O12", "space_group": "C2/m", "property": "surface energy and band edges", "of": {"face": "(1 1 -1)", "termination": "Bi, with 3 O at 0.30 Å beneath it as cut"}, "method": {"name": "r²SCAN on a slab, with HSE06 for the band edges that are marked so", "program": "dft"}, "notes": ["The cut breaks 9.9 Bi–O (2.27 to 2.54 Å) and 3.3 Nb–O (2.03 Å) bonds per nm², for the two new faces together.", "The slab is bare and stoichiometric. A learned potential (PET-OMat) chose its cut and starting positions, from which r²SCAN relaxed it, with its middle held.", "The values leave out spin–orbit coupling.", "The remaining notes are on the crystal's structure and ground state.", "With spin–orbit coupling a gap in r²SCAN is usually too narrow, so it needn't be nearer the real one than the gap without.", "r²SCAN can choose the wrong magnetic order, or give one to a crystal that really has none."], "caution": "Some of these results are doubtful; see the notes after them.", "values": {"surface_energy_J_per_m2": null, "ionisation_energy_eV": null, "electron_affinity_eV": null}, "structure": {"cell": {"a": 12.875, "b": 6.05, "c": 7.683, "beta": 108.34}, "sites": [["Bi", "2a", 0, 0, 0], ["Bi", "4i", 0.3023, 0, 0.1495], ["Bi", "4i", 0.3116, 0, 0.6859], ["Nb", "4h", 0, 0.2326, 0.5], ["O", "4i", 0.008, 0, 0.3144], ["O", "4i", 0.4971, 0, 0.6746], ["O", "8j", 0.1522, 0.2512, 0.082], ["O", "8j", 0.16, 0.2562, 0.5991]], "relaxed_in": "r²SCAN", "starting_structure": "a calculated one from the Alexandria database", "slab": {"atoms": 190, "thickness_A": 23.4, "surface_cell": {"a": 8.86, "b": 14.23, "gamma": 105.4}}}, "ground_state": {"method": "r²SCAN", "program": "dft", "energy_above_hull_meV_per_atom": 111, "magnetic_order": "antiferromagnetic"}, "notes_on_the_results": {"notes": ["The slab, or the cell that it's set against, may not have kept the crystal's state of spins and orbitals, since the slab has under a quarter of that cell's gap. So its figures are unreliable, and none is given as a value.", "The remaining notes are on the crystal's structure and ground state.", "The ground state's band edges weren't searched for again with spin–orbit coupling, so its gap with that may be too wide.", "Where a spin is spread over several atoms, as here, the gap in r²SCAN was typically about half of HSE06's in our tests."], "on_the_method": {"known_error": "None applies, since it gives no value."}}, "run_times": {"this_property": ["The learned potential PET-OMat, first guess at the structure, which DFT may not use (38 atoms): 12 s on 4 vCPUs (Intel Xeon).", "The learned potential PET-OMat, screening and relaxations of candidate slabs, 5 runs: from 9 s (at most 96 atoms) to 18 min (at most 200 atoms, 9 faces) on 16 vCPUs (AMD EPYC), summing to 31 min.", "r²SCAN relaxation in a fixed cell, 7 runs (spin-polarised, cell with vacuum): from 4.5 min (114 atoms, 15 k-points, 2 steps) to 16 min (114 atoms, 8 k-points, 9 steps) on 16 vCPUs, summing to 57 min.", "r²SCAN relaxation in a fixed cell, 2 runs (76 atoms, 8 k-points, spin-polarised, cell with vacuum, 8 steps): 10 to 11 s each on one H100 GPU.", "r²SCAN relaxation in a fixed cell (190 atoms, 15 k-points, spin-polarised, cell with vacuum, 9 steps): 20 min on 32 vCPUs (Intel Xeon).", "r²SCAN single point, 13 runs (spin-polarised): from 36 s (38 atoms, 100 k-points) to 21 min (114 atoms, 45 k-points, cell with vacuum) on 16 vCPUs, summing to 80 min.", "r²SCAN single point, 2 runs (38 atoms, 75 k-points): 45 s and 59 s (spin-polarised) on 4 vCPUs.", "r²SCAN single point (190 atoms, 28 k-points, spin-polarised, cell with vacuum): 20 min on 32 vCPUs (Intel Xeon).", "r²SCAN single point with band energies, 4 runs (spin-polarised): from 12 s (38 atoms, 24 k-points, bands at 1 k-point) to 28 min (114 atoms, 45 k-points, bands at 14 k-points, cell with vacuum) on 16 vCPUs, summing to 48 min.", "HSE06 single point with band energies (38 atoms, 24 k-points, bands at 6 k-points, spin-polarised): 1.7 min on 32 vCPUs (AMD EPYC).", "HSE06 single point (114 atoms, 3 k-points, spin-polarised, cell with vacuum): 19 min on 16 vCPUs (Intel Xeon).", "HSE06 single point, 2 runs (spin-polarised, cell with vacuum): 17 min (76 atoms, 8 k-points) and 41 min (114 atoms, 6 k-points) on 32 vCPUs (Intel Xeon).", "Together these used 116 vCPU-hours and 21 s of an H100.", "These runs were for 3 cuts of its faces together."]}}